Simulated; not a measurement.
{"series": "The ions of Hf(SiH3)X3, in the gas", "what_changes": "the ligand X", "about": "These values are gathered from the members' own records, and the series may have further members that aren't given here. A pair of members is compared in the methods that have both. The methods disagree on it if two put it in opposite orders, each by more than any stated margin, and it's otherwise too close to tell if one is within that margin. Signs are counted likewise. A percentage is null where the mean size is within the margin. Agreement between methods doesn't show that they're right.", "quantities": [{"quantity": "the vertical ionisation energy, in eV", "methods_and_checks": ["Single points in PySCF, in a triple-zeta basis with diffuse functions (quadruple zeta for CCSD(T)), on ωB97X-D3(BJ) structures, with a shared spin–orbit shift and, unless the value is vertical, zero-point energy. A member may never have been made. The check that follows covers only the members that are marked as within it. On 24 measured vertical ionisation energies of transition metals' compounds (d⁰ and d¹⁰ halides and oxides, metallocenes and two carbonyls), ωB97M-V is off by a mean of 0.22 eV (2.3%), which passes the limit of 5% that was set beforehand, as do its trends."], "members": [{"member": "Hf(SiH3)Cl3 (X = Cl)", "ωB97M-V": 9.81, "PBE0-D3(BJ)": 9.61, "r²SCAN-D4": 9.51, "B2GP-PLYP-D3(BJ)": 9.66, "CCSD(T)": 9.73}, {"member": "Hf(SiH3)(NMe2)3 (X = NMe2, dimethylamido)", "ωB97M-V": 8.22, "PBE0-D3(BJ)": 7.68, "r²SCAN-D4": 7.33, "B2GP-PLYP-D3(BJ)": 8.19}, {"member": "Hf(SiH3)(OMe)3 (X = OMe, methoxo)", "ωB97M-V": 8.74, "PBE0-D3(BJ)": 8.51, "r²SCAN-D4": 8.38, "B2GP-PLYP-D3(BJ)": 8.51}], "agreement": {"margin": 0.05, "all methods": {"on_each_member's_sign": {"agree": 3, "disagree": 0}, "on_each_pair's_order": {"agree": 3, "disagree": 0}}, "PBE0-D3(BJ) against ωB97M-V": {"on_each_member's_sign": {"agree": 3, "disagree": 0}, "on_each_pair's_order": {"agree": 3, "disagree": 0}, "mean_difference": -0.323, "mean_absolute_difference_as_percent_of_the_mean_size": 3.6, "mean_absolute_difference_in_changes_between_members_as_percent_of_their_mean_size": 21.4}, "r²SCAN-D4 against ωB97M-V": {"on_each_member's_sign": {"agree": 3, "disagree": 0}, "on_each_pair's_order": {"agree": 3, "disagree": 0}, "mean_difference": -0.517, "mean_absolute_difference_as_percent_of_the_mean_size": 5.8, "mean_absolute_difference_in_changes_between_members_as_percent_of_their_mean_size": 37.1}, "B2GP-PLYP-D3(BJ) against ωB97M-V": {"on_each_member's_sign": {"agree": 3, "disagree": 0}, "on_each_pair's_order": {"agree": 3, "disagree": 0}, "mean_difference": -0.137, "mean_absolute_difference_as_percent_of_the_mean_size": 1.5, "mean_absolute_difference_in_changes_between_members_as_percent_of_their_mean_size": 12.6}}}, {"quantity": "the adiabatic ionisation energy, in eV", "methods_and_checks": ["Single points in PySCF, in a triple-zeta basis with diffuse functions (quadruple zeta for CCSD(T)), on ωB97X-D3(BJ) structures, with a shared spin–orbit shift and, unless the value is vertical, zero-point energy. A member may never have been made. Each ion has the lowest form that any start reached. Other isomers weren't searched for, and may lie lower. The check that follows covers only the members that are marked as within it. On 23 measured adiabatic ionisation energies of transition metals' compounds (small oxides, carbonyls, Cp compounds and three monofluorides), ωB97M-V is off by a mean of 0.22 eV (2.9%), which passes the limit of 5% that was set beforehand, as do its trends."], "members": [{"member": "Hf(SiH3)Cl3 (X = Cl)", "ωB97M-V": 9.06, "PBE0-D3(BJ)": 8.88, "r²SCAN-D4": 8.82, "B2GP-PLYP-D3(BJ)": 8.92, "CCSD(T)": 9.0}, {"member": "Hf(SiH3)(NMe2)3 (X = NMe2, dimethylamido)", "ωB97M-V": 7.54, "PBE0-D3(BJ)": 7.33, "r²SCAN-D4": 7.26, "B2GP-PLYP-D3(BJ)": 7.4}, {"member": "Hf(SiH3)(OMe)3 (X = OMe, methoxo)", "ωB97M-V": 7.99, "PBE0-D3(BJ)": 7.79, "r²SCAN-D4": 7.7, "B2GP-PLYP-D3(BJ)": 7.76}], "agreement": {"margin": 0.05, "all methods": {"on_each_member's_sign": {"agree": 3, "disagree": 0}, "on_each_pair's_order": {"agree": 3, "disagree": 0}}, "PBE0-D3(BJ) against ωB97M-V": {"on_each_member's_sign": {"agree": 3, "disagree": 0}, "on_each_pair's_order": {"agree": 3, "disagree": 0}, "mean_difference": -0.197, "mean_absolute_difference_as_percent_of_the_mean_size": 2.4, "mean_absolute_difference_in_changes_between_members_as_percent_of_their_mean_size": 2.0}, "r²SCAN-D4 against ωB97M-V": {"on_each_member's_sign": {"agree": 3, "disagree": 0}, "on_each_pair's_order": {"agree": 3, "disagree": 0}, "mean_difference": -0.27, "mean_absolute_difference_as_percent_of_the_mean_size": 3.3, "mean_absolute_difference_in_changes_between_members_as_percent_of_their_mean_size": 3.3}, "B2GP-PLYP-D3(BJ) against ωB97M-V": {"on_each_member's_sign": {"agree": 3, "disagree": 0}, "on_each_pair's_order": {"agree": 3, "disagree": 0}, "mean_difference": -0.17, "mean_absolute_difference_as_percent_of_the_mean_size": 2.1, "mean_absolute_difference_in_changes_between_members_as_percent_of_their_mean_size": 5.9}}}, {"quantity": "the adiabatic electron affinity, in eV", "methods_and_checks": ["Single points in PySCF, in a triple-zeta basis with diffuse functions (quadruple zeta for CCSD(T)), on ωB97X-D3(BJ) structures, with a shared spin–orbit shift and, unless the value is vertical, zero-point energy. A member may never have been made. Each ion has the lowest form that any start reached. Other isomers weren't searched for, and may lie lower. The check that follows covers only the members that are marked as within it. On 36 measured adiabatic electron affinities of transition metals' compounds (mostly oxides and carbonyls, with only two halides), ωB97M-V is off by a mean of 0.20 eV (9.8%), which passes the limit of 12% that was set beforehand, as do its trends."], "members": [{"member": "Hf(SiH3)Cl3 (X = Cl)", "ωB97M-V": 1.38, "PBE0-D3(BJ)": 1.34, "r²SCAN-D4": 1.34, "B2GP-PLYP-D3(BJ)": 1.24, "CCSD(T)": 1.32}, {"member": "Hf(SiH3)(NMe2)3 (X = NMe2, dimethylamido)", "note": "In ωB97M-V the anion lies above the neutral and a free electron, so it's at best metastable.", "ωB97M-V": -0.22, "PBE0-D3(BJ)": -0.18, "r²SCAN-D4": -0.14, "B2GP-PLYP-D3(BJ)": -0.35}, {"member": "Hf(SiH3)(OMe)3 (X = OMe, methoxo)", "note": "In ωB97M-V the anion lies above the neutral and a free electron, so it's at best metastable.", "ωB97M-V": -0.21, "PBE0-D3(BJ)": -0.16, "r²SCAN-D4": -0.11, "B2GP-PLYP-D3(BJ)": -0.31}], "agreement": {"margin": 0.05, "all methods": {"on_each_member's_sign": {"agree": 3, "disagree": 0}, "on_each_pair's_order": {"agree": 2, "disagree": 0, "too_close_to_tell": 1}}, "PBE0-D3(BJ) against ωB97M-V": {"on_each_member's_sign": {"agree": 3, "disagree": 0}, "on_each_pair's_order": {"agree": 2, "disagree": 0, "too_close_to_tell": 1}, "mean_difference": 0.0167, "mean_absolute_difference_as_percent_of_the_mean_size": 7.2, "mean_absolute_difference_in_changes_between_members_as_percent_of_their_mean_size": 5.6}, "r²SCAN-D4 against ωB97M-V": {"on_each_member's_sign": {"agree": 3, "disagree": 0}, "on_each_pair's_order": {"agree": 2, "disagree": 0, "too_close_to_tell": 1}, "mean_difference": 0.0467, "mean_absolute_difference_as_percent_of_the_mean_size": 12.2, "mean_absolute_difference_in_changes_between_members_as_percent_of_their_mean_size": 8.7}, "B2GP-PLYP-D3(BJ) against ωB97M-V": {"on_each_member's_sign": {"agree": 3, "disagree": 0}, "on_each_pair's_order": {"agree": 2, "disagree": 0, "too_close_to_tell": 1}, "mean_difference": -0.123, "mean_absolute_difference_as_percent_of_the_mean_size": 20.4, "mean_absolute_difference_in_changes_between_members_as_percent_of_their_mean_size": 2.5}}}, {"quantity": "the peak of the total cross section for ionisation by electrons, in Å²", "methods_and_checks": ["The binary-encounter-Bethe (BEB) model, on PySCF's Hartree–Fock orbitals with its threshold moved to DFT's ionisation energy, or on G₀W₀'s levels from ωB97X-D3(BJ). Both have core potentials beyond Ne. On 1 measured peak cross section of a transition metal's compound, BEB on Hartree–Fock's levels is off by 0.30 Å² (2.0%), but that is too few to judge."], "members": [{"member": "Hf(SiH3)Cl3 (X = Cl)", "BEB on Hartree–Fock's levels": 16.8, "BEB on G₀W₀'s levels": 18.9}, {"member": "Hf(SiH3)(NMe2)3 (X = NMe2, dimethylamido)", "BEB on Hartree–Fock's levels": 31.5, "BEB on G₀W₀'s levels": 36.2}, {"member": "Hf(SiH3)(OMe)3 (X = OMe, methoxo)", "BEB on Hartree–Fock's levels": 20.9, "BEB on G₀W₀'s levels": 24.1}], "agreement": {"BEB on G₀W₀'s levels against BEB on Hartree–Fock's levels": {"on_each_member's_sign": {"agree": 3, "disagree": 0}, "on_each_pair's_order": {"agree": 3, "disagree": 0}, "mean_difference": 3.33, "mean_absolute_difference_as_percent_of_the_mean_size": 14.5, "mean_absolute_difference_in_changes_between_members_as_percent_of_their_mean_size": 17.7}}}, {"quantity": "the mean static electronic polarisability, in Å³", "methods_and_checks": ["ωB97M-V without its VV10 term, in PySCF, with all electrons in x2c-TZVPPall and diffuse functions. The polarisability is the electronic part alone, from the dipole in small static fields. The check that follows covers only the members that are marked as within it. On 16 measured polarisabilities (of hydrides, halides, three metallocenes and OsO4), ωB97M-V is off by a mean of 0.31 Å³ (3.6%), which passes the limit of 6% that was set beforehand, as do its trends."], "members": [{"member": "Hf(SiH3)Cl3 (X = Cl)", "ωB97M-V": 17.1}, {"member": "Hf(SiH3)(NMe2)3 (X = NMe2, dimethylamido)", "ωB97M-V": 27.2}, {"member": "Hf(SiH3)(OMe)3 (X = OMe, methoxo)", "ωB97M-V": 19.4}]}]}